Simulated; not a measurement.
{"material": "amorphous Ti₄₇N₃₁Nb₂₂", "family": "amorphous metals", "design": {"base": "Ti", "second": "N", "second_percent": 31, "third": "Nb", "third_percent": 22, "fourth": null, "fourth_percent": 0}, "nominal_atomic_percent": {"N": 31.0, "Nb": 22.0, "Ti": 47.0}, "method": "One cell of this glass, which learned potentials quenched from the melt and DFT then relaxed. One cell's values scatter about the glass's. Where there is nitrogen, springs keep its atoms from pairing while a cell is hot, so a real melt might lose that nitrogen as gas. So fast a quench leaves more disorder than a real glass has, and the composition may really crystallise or unmix. VASP then calculated the cells in r²SCAN at one k-point, without spin. A cell counts as relaxed if no force is over 0.15 eV/Å. For the moduli, our DFT code relaxed the atoms of this cell further, to a tolerance of 0.01 eV/Å, in r²SCAN at one k-point, at VASP's volume and with spin treated as in VASP. No atom moved by more than 0.02 Å. Our DFT code then relaxed the atoms again under each of six strains, at ±1%. A cell gives no moduli if an atom then moves by over 0.15 Å. One k-point is coarse for a metal, so a finer mesh could move the moduli either way. The moduli are Voigt's averages, an upper bound. Neighbours are counted within the mean of their solid-angle shells (but within 0.4 Å of the sum of their covalent radii for a pair with N), and their means are over the atoms. The mean bond length averages each kind of bond's median. The formation energy is from the elements' crystals and molecules, whose runs had their own cutoff and k-meshes, with no correction.", "check_against_measurements": {"summary": "Against measurements on amorphous metals, this method's mean error, and its root-mean-square error in a change, were: density 3% high and 9% (31 cases); Young's modulus 9% low and 17% (58 cases, and 2 with no value). Over amorphous materials of all sorts, they were 1% high and 2% for 50 bond lengths, and 1% high and 13% for 53 coordination numbers. No formation energy or thermal conductivity was compared. Magnetisations were compared almost only for alloys rich in Fe, Co and Ni. The spins start parallel, so a dilute alloy can keep a moment here and really be no ferromagnet, as Co₄₅Y₅₅ did, with 0.12 T. Moduli for which DFT relaxed the atoms under strain, as here, weren't compared with measurements. In those that were, a learned potential proposed how the atoms shift, which relaxes them less fully, and so gives stiffer values. So this record's method is probably further below measured moduli, on average, than that comparison shows.", "properties": {"density": {"bar": "missed, with an error in a change of 9%, against a bar of 5.5% and 80% for predicting no change", "least_change_taken_as_resolved": "10%"}, "Young's modulus": {"bar": "unchecked", "least_change_taken_as_resolved": "22%"}}}, "atoms_in_the_cell": {"N": 32, "Nb": 22, "Ti": 48}, "density_g_per_cm3": 5.862, "youngs_modulus_gpa": 176.943, "mean_coordination": 10.588, "mean_bond_length_angstrom": 2.665, "formation_energy_ev_per_atom": -0.956, "bulk_modulus_gpa": 171.884, "shear_modulus_gpa": 66.599, "failures": [], "structure_from_the_learned_potential": {"cubic_cell_side_angstrom": 11.066, "positions_angstrom": {"N": [[1.535, 4.128, 7.27], [6.685, 6.189, 10.815], [10.612, 5.028, 4.316], [9.224, 2.918, 6.03], [10.794, 2.043, 8.656], [6.755, 4.261, 5.654], [3.239, 7.634, 10.026], [1.552, 3.088, 3.083], [2.466, 1.162, 6.423], [9.798, 4.942, 8.409], [7.452, 8.945, 2.363], [2.612, 10.259, 3.132], [8.635, 7.523, 9.332], [0.305, 10.387, 6.125], [2.429, 3.204, 11.051], [5.505, 7.867, 7.088], [0.162, 8.034, 8.285], [6.117, 0.9, 4.318], [0.97, 0.859, 1.28], [3.269, 9.191, 5.497], [3.105, 6.043, 4.283], [5.206, 0.781, 7.136], [3.794, 7.807, 1.898], [9.003, 1.596, 3.615], [6.807, 2.44, 1.05], [9.292, 8.271, 5.997], [4.336, 0.787, 9.916], [10.885, 9.692, 2.607], [9.778, 2.004, 0.646], [9.616, 6.491, 0.756], [5.038, 4.189, 2.799], [8.012, 10.58, 7.631]], "Nb": [[0.753, 5.932, 8.479], [9.163, 9.6, 1.427], [2.404, 8.146, 3.627], [5.634, 8.246, 2.959], [1.9, 2.793, 5.242], [10.294, 9.495, 4.511], [4.167, 9.681, 9.994], [8.393, 9.685, 9.557], [1.153, 9.855, 1.072], [4.63, 10.335, 4.149], [10.754, 0.555, 10.352], [1.316, 5.23, 3.131], [6.212, 0.306, 8.939], [3.077, 5.272, 10.473], [5.759, 5.053, 9.245], [7.136, 2.834, 9.935], [1.561, 8.454, 6.64], [0.278, 5.426, 0.256], [6.6, 7.687, 9.012], [8.188, 7.684, 4.082], [10.438, 7.987, 10.353], [2.484, 1.018, 10.858]], "Ti": [[10.052, 9.632, 7.454], [6.32, 5.963, 6.601], [8.881, 1.382, 7.897], [7.704, 7.171, 1.213], [7.565, 2.478, 4.902], [1.949, 5.704, 5.863], [4.263, 2.883, 9.951], [4.064, 5.944, 2.57], [1.721, 9.118, 9.251], [9.853, 3.283, 9.982], [5.811, 2.896, 7.225], [1.455, 3.13, 9.284], [4.526, 9.66, 7.046], [2.175, 7.47, 0.64], [8.111, 0.868, 0.284], [6.693, 5.315, 3.605], [3.482, 4.314, 7.644], [0.552, 2.846, 1.203], [6.082, 4.459, 0.942], [7.323, 8.835, 6.515], [6.815, 0.26, 6.147], [3.299, 3.453, 1.801], [2.424, 1.158, 2.756], [5.718, 2.295, 2.876], [4.319, 1.503, 5.446], [9.965, 0.92, 5.376], [7.626, 10.913, 3.361], [1.969, 10.825, 5.065], [3.513, 1.072, 8.088], [10.679, 6.914, 4.943], [4.948, 7.232, 0.198], [10.733, 3.475, 7.172], [3.841, 7.095, 8.24], [8.545, 2.892, 2.036], [4.495, 4.369, 4.871], [8.805, 4.893, 5.202], [3.831, 9.782, 1.576], [6.466, 9.642, 0.57], [5.28, 1.069, 0.592], [10.816, 7.641, 2.207], [10.613, 3.067, 3.978], [8.609, 5.685, 10.124], [9.433, 5.393, 2.541], [4.335, 7.367, 5.364], [9.275, 6.877, 7.511], [10.315, 0.665, 2.379], [0.798, 0.717, 7.524], [8.136, 4.144, 7.615]]}}, "structure_relaxed_by_dft": {"cubic_cell_side_angstrom": 11.071, "positions_angstrom": {"N": [[1.518, 4.151, 7.301], [6.672, 6.177, 10.803], [10.72, 5.022, 4.427], [9.221, 2.945, 6.035], [10.81, 2.062, 8.671], [6.795, 4.27, 5.667], [3.203, 7.629, 10.027], [1.515, 3.056, 3.042], [2.467, 1.168, 6.433], [9.816, 4.944, 8.472], [7.447, 8.939, 2.352], [2.553, 10.239, 3.148], [8.678, 7.556, 9.344], [0.269, 10.418, 6.133], [2.442, 3.175, 11.033], [5.52, 7.859, 7.072], [0.206, 8.031, 8.32], [6.108, 0.893, 4.292], [0.952, 0.868, 1.246], [3.278, 9.184, 5.498], [3.079, 6.021, 4.271], [5.213, 0.799, 7.122], [3.786, 7.787, 1.884], [9.04, 1.634, 3.593], [6.822, 2.436, 1.075], [9.338, 8.247, 6.026], [4.359, 0.779, 9.939], [10.854, 9.717, 2.6], [9.783, 2.016, 0.62], [9.564, 6.62, 0.816], [5.051, 4.203, 2.818], [8.05, 10.624, 7.591]], "Nb": [[0.751, 5.95, 8.553], [9.136, 9.547, 1.405], [2.431, 8.112, 3.618], [5.625, 8.229, 2.965], [1.901, 2.738, 5.166], [10.323, 9.5, 4.524], [4.178, 9.69, 9.997], [8.393, 9.702, 9.518], [1.145, 9.878, 1.11], [4.639, 10.321, 4.107], [10.772, 0.542, 10.323], [1.325, 5.226, 3.066], [6.194, 0.327, 8.932], [3.051, 5.24, 10.492], [5.805, 5.049, 9.223], [7.125, 2.832, 9.956], [1.596, 8.371, 6.677], [0.211, 5.436, 0.284], [6.628, 7.668, 8.989], [8.199, 7.743, 4.1], [10.475, 8.002, 10.371], [2.503, 1.0, 10.87]], "Ti": [[10.125, 9.626, 7.528], [6.337, 5.963, 6.599], [8.886, 1.4, 7.9], [7.591, 7.085, 1.269], [7.57, 2.509, 4.902], [1.854, 5.662, 5.812], [4.297, 2.876, 9.914], [4.063, 5.94, 2.56], [1.709, 9.207, 9.311], [9.839, 3.302, 9.978], [5.817, 2.915, 7.216], [1.466, 3.154, 9.288], [4.534, 9.653, 7.034], [2.148, 7.467, 0.633], [8.132, 0.842, 0.276], [6.677, 5.43, 3.624], [3.476, 4.31, 7.629], [0.55, 2.85, 1.169], [6.039, 4.457, 0.951], [7.355, 8.827, 6.569], [6.821, 0.256, 6.116], [3.302, 3.426, 1.771], [2.446, 1.113, 2.724], [5.73, 2.32, 2.882], [4.3, 1.513, 5.445], [9.95, 0.936, 5.378], [7.621, 10.968, 3.315], [1.994, 10.773, 5.085], [3.524, 1.008, 8.09], [10.69, 6.918, 4.934], [4.918, 7.22, 0.162], [10.73, 3.473, 7.166], [3.861, 7.103, 8.272], [8.574, 2.93, 2.014], [4.477, 4.376, 4.877], [8.82, 4.918, 5.206], [3.817, 9.761, 1.602], [6.467, 9.642, 0.548], [5.263, 1.058, 0.642], [10.872, 7.658, 2.261], [10.592, 3.103, 3.938], [8.621, 5.706, 10.16], [9.439, 5.438, 2.59], [4.311, 7.334, 5.397], [9.323, 6.862, 7.538], [10.294, 0.659, 2.332], [0.789, 0.73, 7.511], [8.15, 4.177, 7.624]]}}, "run_times": ["tight r²SCAN relaxation in our DFT code, 5 runs (98 to 102 atoms): 34 to 55 s each on 16 vCPUs (AMD EPYC, Intel Xeon).", "r²SCAN relaxations in our DFT code at a strain of each sign, 16 runs (98 to 102 atoms): 57 to 213 s each on 16 vCPUs (AMD EPYC, Intel Xeon)."]}